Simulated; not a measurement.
{"formula": "OsP2", "space_group": "Pnnm", "property": "relaxed structure and ground state", "method": {"name": "optB86b-vdW", "program": "VASP 6.6.1", "in_general": "The crystal is relaxed with density functional theory in VASP, a plane-wave PAW code, using optB86b-vdW, a nonlocal van der Waals functional, with spin. DFT starts from a learned potential's guess (PET-MAD or PET-OMat) where that lies near the starting structure, and from the starting structure too where the guess goes far. A few collinear magnetic orders are tried wherever a moment survives, and the relaxation keeps the starting symmetry unless such an order lowers it. All this is at 0 K, for perfectly ordered crystals, without zero-point energy, spin–orbit coupling or a Hubbard U. VASP gives the energies, forces and stresses, and our own optimiser moves the atoms and the cell, with the stress corrected for the finite cutoff."}, "structure": {"cell": {"a": 5.12, "b": 5.924, "c": 2.938}, "sites": [["Os", "2a", 0, 0, 0], ["P", "4g", 0.1626, 0.3719, 0]], "relaxed_in": "optB86b-vdW", "starting_structure": "a measured one from the Crystallography Open Database", "before_relaxation": {"space_group": "Pnnm", "cell": {"a": 5.101, "b": 5.902, "c": 2.918}, "sites": [["Os", "2a", 0, 0, 0], ["P", "4g", 0.1634, 0.3723, 0]]}}, "values": {"volume_Å3_per_atom": 14.85, "density_g_per_cm3": 9.4, "formation_energy_eV_per_atom": -0.54, "band_gap_eV": 0.77, "least_direct_gap_eV": 1.08, "magnetic_order": "none"}, "measured": ["Measured at an unlisted temperature: a = 5.101 Å, b = 5.902 Å and c = 2.918 Å (Acta Chemica Scandinavica A 31, 253, 1977; COD 9009916). The relaxed volume is 1.4% larger. In the measured cell, the relaxed fractional coordinates put every atom within 0.01 Å of its measured place."], "notes_on_the_results": {"notes": ["Relaxed OsP₂: space group Pnnm, 6 atoms in the primitive cell, 14.85 Å³ per atom, 9.40 g/cm³", "Neighbours: Os has 6 P (2 at 2.36 and 4 at 2.39 Å) and 2 Os at 2.94 Å [OsP₆ octahedron, angles 76 to 104°]. P has 1 P at 2.25 Å and 3 Os (1 at 2.36 and 2 at 2.39 Å).", "Formation energy: −0.540 eV per atom, from hcp Os (space group P6_3/mmc) and black P (space group Cmce; measured enthalpies start from red P or else from white P, which lies higher).", "Magnetism: no moments survive from a start with parallel spins.", "Band gap (optB86b-vdW): 0.77 eV, indirect, from a point near k = (0, 0.37, 0.19) to a point near k = (0, 0, 0.17). The least direct gap is 1.08 eV, at a point near k = (0, 0, 0.07). Here k is in the reciprocal axes of the conventional cell."]}, "run_times": {"this_calculation": ["The learned potential PET-MAD, first guess at the structure, which DFT may not use (6 atoms): 11 s on 4 vCPUs (AMD EPYC).", "VASP, optB86b-vdW single point, 2 runs (6 atoms): 15 s (54 k-points, spin-polarised, light settings) and 28 s (224 k-points) on 16 vCPUs.", "The learned potential PET-OMat, finite-difference Hessian to precondition DFT's relaxation, 2 runs (6 atoms): 10 to 13 s each on 4 vCPUs (AMD EPYC).", "VASP, optB86b-vdW relaxation, 2 runs (6 atoms): 43 s (54 k-points, 4 steps) and 65 s (224 k-points, 3 steps) on 16 vCPUs.", "VASP, optB86b-vdW single point with band energies (6 atoms, 224 k-points, bands at 295 k-points): 72 s on 16 vCPUs (AMD EPYC).", "Together these used 62 vCPU-minutes."]}}